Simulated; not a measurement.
{"material": "Two layers of WSe₂, parallel, at −2% biaxial strain", "series": ["Two layers of WSe₂, parallel: the biaxial strain changes"], "method": "Plane-wave PAW DFT in VASP, with static nuclei and a dipole correction, for a free-standing stack. It's relaxed in r²SCAN+rVV10 at 380 eV and 12×12 k-points, and again in each of rev-vdW-DF2, optB86b-vdW and LDA, on that method's own lattice. The lattice is the lone layer's, with the stated strain (positive is tensile). HSE06-D3(BJ) gives single points on the r²SCAN+rVV10 structures, at 350 eV and 9×9 k-points. Levels are generalised Kohn–Sham ones, on the mesh and the lines of symmetry, or for HSE06 on its mesh and at the main method's edges and valleys. Spin–orbit coupling is left out unless it's named, and starts with spin were tried in r²SCAN+rVV10. Each layer's type of structure is assumed, and it may never have been made in that form. The whole upper layer is shifted along the cell's long diagonal, and at each shift only its mean place in the plane is held. Each stacking keeps its symmetry, which in the hollows is threefold. Barriers and stresses are read from a Fourier series through those energies and slopes. Real bilayers switch by moving their walls, so the barrier gives no coercive field. The FFT grids are set by hand, so that compared runs share them, and VASP warns wherever one is under its accurate size.", "definitions": "In the eclipsed stacking the facing anions lie over each other, and the hollow ones are a third and two thirds of the cell's long diagonal from it. A stacking's letters are its planes' sites from the bottom, with capitals for the anions and a space between layers. Two layers are parallel if the sites run the same way from the first plane of each to its second. The binding energy is against the layers alone on the same lattice, per area of one interface, and a spacing is between the facing planes of atoms. The potential's step is the electrostatic potential in the vacuum above less that below, and so is positive where the dipole points up. An electron's vacuum level is that much higher below than above. The polarisation is the dipole per area, which is ε₀ times the step. The moved electrons are those that cross the middle of a gap as the layers are put together.", "known_errors": ["Against measurements, r²SCAN+rVV10's mean absolute error, as a share of their mean, is 16% for the steps of BN's and four dichalcogenides' parallel stacks of 2 to 6 layers (chiefly Wang et al., arXiv:2108.07659, and Cao et al., arXiv:2407.20303; 14 values, mostly too low; 18% in changes between like cases, with 13 of 16 the right way; mark met); 2.8% for a BN bilayer's steps up to 1.7 GPa (arXiv:2609.30491; 5 values, mostly too high; 13% in changes between like cases, with 10 of 10 the right way; mark met); 6% for the splittings at K between the layers of WSe₂ (2 values; 36% in changes between like cases, with 1 of 1 the right way; mark met); 7% for bilayers' shear modes (10 values, mostly too low; 29% in changes between like cases, with 4 of 4 the right way; mark met); 6% for their breathing modes (7 values, mostly too low; 48% in changes between like cases, with 5 of 5 the right way; mark met); 51% for a shear wall's width in WS₂ (Weston et al., arXiv:1911.12664, who don't define it; 1 value, too high; mark missed); 0.3% for hexagonal layers' lattice constants, against their bulk crystals' (11 values, mostly too high; 2.2% in changes between like cases, with 53 of 53 the right way; mark met); 1.6% for the distances between layers' middles, against their bulk crystals' (13 values, mostly too high; 3.4% in changes between like cases, with 67 of 67 the right way; mark met). The marks are our own, and were set beforehand.", "Barriers and binding energies weren't checked against measurements. In an early sample of these bilayers, the bridge's energy differs from the RPA's by 6% (40 cases, and 30% at worst) in r²SCAN+rVV10, and by 77% (40 cases, mostly above, and 124% at worst) in HSE06-D3(BJ). Neither the RPA nor HSE06-D3(BJ) has its own spacings, on which that energy depends steeply.", "The LDA has no long-range dispersion. Its binding energies in an early sample of bilayers differ from r²SCAN+rVV10's by 34% (144 cases, mostly below, and 50% at worst).", "In an early sample, Quantum ESPRESSO differs from VASP by 7% (47 cases, mostly below, and at worst −9.9 against +1.9 mV) in the step, and 11% (56 cases, mostly below, and 18% at worst) in the bridge's energy. Each such percentage is the sum of the differences' sizes over the sum of the values'. A later case can differ by more than the sample's worst.", "A Janus layer's own step differs between the codes through Quantum ESPRESSO's potentials, which were made for PBE. In one MoSSe layer its step is 11% under VASP's with PseudoDojo's and 5% over with SG15's, while harder potentials move VASP's by under 2%.", "Band edges and gaps weren't checked against measurements. These methods' gaps, HSE06's included, are usually under a free layer's quasiparticle gap."], "layers_from_the_bottom": [{"layer": "WSe₂", "structure": "trigonal prismatic (H)", "r²SCAN+rVV10": {"own_lattice_constant_A": 3.303, "strain_percent": -2.0, "size_of_its_own_step_V": 0.0}}], "symmetry": "The two hollow stackings are each other's mirror images, with the same energy and opposite dipoles. So only the first is listed, and the bridge and the eclipsed stacking have no vertical dipole.", "lattice_constant_A": {"r²SCAN+rVV10": 3.237, "rev-vdW-DF2": 3.233, "optB86b-vdW": 3.231, "LDA": 3.187}, "binding_energy_in_the_lower_hollow_meV_per_A2": {"r²SCAN+rVV10": 21.83, "LDA": 12.27}, "stackings": {"first hollow": {"sites": "AbA BcB", "spacing_A": {"r²SCAN+rVV10": 3.315, "rev-vdW-DF2": 3.219, "optB86b-vdW": 3.238, "LDA": 3.118}, "potential's_step_mV": {"r²SCAN+rVV10": -40.6, "rev-vdW-DF2": -44.9, "optB86b-vdW": -42.2, "LDA": -56.1, "HSE06-D3(BJ)": -37.8}, "upward_force_left_on_the_upper_layer_eV_per_A_per_cell": {"HSE06-D3(BJ)": -0.17}, "electrons_moved_up_1e12_per_cm2": {"r²SCAN+rVV10": [1.17]}, "rise_of_the_mean_potential_at_the_atoms_between_the_layers_mV": {"r²SCAN+rVV10": -38.8, "rev-vdW-DF2": -42.6, "rev-vdW-DF2 with spin–orbit coupling": -42.2, "optB86b-vdW": -39.7, "LDA": -52.6, "HSE06": -36.4}, "shear_mode_of_rigid_layers_per_cm": {"r²SCAN+rVV10": 13.4, "optB86b-vdW": 14.0, "LDA": 15.8}, "breathing_mode_of_rigid_layers_per_cm": {"r²SCAN+rVV10": 24.3, "rev-vdW-DF2": 25.0, "optB86b-vdW": 24.4, "LDA": 24.8}, "gap_eV": {"r²SCAN+rVV10": 1.539, "rev-vdW-DF2": 1.298, "rev-vdW-DF2 with spin–orbit coupling": 0.984, "optB86b-vdW": 1.308, "LDA": 1.29, "HSE06": 1.903}, "valence_and_conduction_edges_against_the_vacuum_above_eV": {"r²SCAN+rVV10": [-5.265, -3.726], "rev-vdW-DF2": [-5.245, -3.947], "rev-vdW-DF2 with spin–orbit coupling": [-5.023, -4.039], "optB86b-vdW": [-5.193, -3.884], "LDA": [-5.294, -4.004], "HSE06": [-5.411, -3.508]}, "their_places": {"r²SCAN+rVV10": ["K, with 0% and 100% on the layers from the bottom", "0.55 of the way from Γ to K, with 57% and 43% on the layers from the bottom"], "rev-vdW-DF2 with spin–orbit coupling": ["K, with 1% and 99% on the layers from the bottom", "0.55 of the way from Γ to K, with 58% and 42% on the layers from the bottom"], "HSE06": ["K, with 0% and 100% on the layers from the bottom", "0.55 of the way from Γ to K, with 56% and 44% on the layers from the bottom"]}, "splitting_of_the_top_two_filled_levels_at_K_meV": {"r²SCAN+rVV10": 46.0, "rev-vdW-DF2": 52.0, "rev-vdW-DF2 with spin–orbit coupling": 53.0, "optB86b-vdW": 49.0, "LDA": 66.0, "HSE06": 44.0}}, "bridge": {"sites": "midway between the hollows", "energy_over_the_first_hollow_meV_per_cell": {"r²SCAN+rVV10": 13.2, "LDA": 16.7, "HSE06-D3(BJ)": 28.65}, "spacing_A": {"r²SCAN+rVV10": 3.419, "LDA": 3.257}, "upward_force_left_on_the_upper_layer_eV_per_A_per_cell": {"HSE06-D3(BJ)": -0.16}}, "eclipsed": {"sites": "AbA AbA", "energy_over_the_first_hollow_meV_per_cell": {"r²SCAN+rVV10": 64.31, "LDA": 62.79, "HSE06-D3(BJ)": 131.91}, "spacing_A": {"r²SCAN+rVV10": 3.865, "rev-vdW-DF2": 3.788, "optB86b-vdW": 3.793, "LDA": 3.819}, "upward_force_left_on_the_upper_layer_eV_per_A_per_cell": {"HSE06-D3(BJ)": -0.129}}}, "sliding_between_the_hollows": {"change_in_the_step_from_the_first_to_the_second_mV": {"r²SCAN+rVV10": 81.1, "rev-vdW-DF2": 89.8, "optB86b-vdW": 84.3, "LDA": 112.3, "HSE06-D3(BJ)": 75.6}, "half_the_change_in_polarisation_pC_per_m": {"r²SCAN+rVV10": 0.359, "rev-vdW-DF2": 0.397, "optB86b-vdW": 0.373, "LDA": 0.497, "HSE06-D3(BJ)": 0.335}, "methods_agree_on_that_change's_sign": "yes", "barrier_from_the_lower_hollow_meV_per_cell": {"r²SCAN+rVV10": 13.2, "LDA": 16.7}, "barrier_from_the_lower_hollow_meV_per_A2": {"r²SCAN+rVV10": 1.454, "LDA": 1.898}, "largest_shear_stress_out_of_the_lower_hollow_MPa": {"r²SCAN+rVV10": 393.0, "LDA": 527.0}}, "lone_wall_between_opposite_domains": {"model": "These are worked out from each method's sliding curve and the layer's stiffness, by the continuum Frenkel–Kontorova model of two flat sheets that share the strain, and not from a cell with a wall in it. A shear wall runs along the slip, and a tensile one across it. The width is the slip over its steepest gradient.", "layer's_C11_and_C12_N_per_m": {"r²SCAN+rVV10": [153.5, 28.9], "rev-vdW-DF2": [146.4, 25.9], "optB86b-vdW": [147.4, 26.1], "LDA": [156.7, 26.6]}, "shear_wall's_energy_eV_per_nm": {"r²SCAN+rVV10": 0.937, "optB86b-vdW": 0.966, "LDA": 1.09}, "shear_wall's_width_nm": {"r²SCAN+rVV10": 4.83, "optB86b-vdW": 4.55, "LDA": 4.26}, "tensile_wall's_energy_eV_per_nm": {"r²SCAN+rVV10": 1.47, "optB86b-vdW": 1.506, "LDA": 1.691}, "tensile_wall's_width_nm": {"r²SCAN+rVV10": 7.58, "optB86b-vdW": 7.09, "LDA": 6.61}}, "r²SCAN+rVV10_along_the_long_diagonal": {"shift_from_the_eclipsed_stacking_A": [0.0, 0.934, 1.869, 2.336, 2.803], "energy_meV_per_cell": [64.31, 39.68, 0.0, 7.48, 13.2], "spacing_A": [3.865, 3.633, 3.315, 3.364, 3.419], "potential's_step_mV": [0.0, -6.8, -40.6, -26.4, 0.0]}, "r²SCAN+rVV10_structure_in_the_first_hollow": {"cell_A": [[2.8034, -1.6186, 0.0], [2.8034, 1.6186, 0.0], [0.0, 0.0, 24.0]], "fractional_positions": {"Se": "0.0000 0.0000 0.2900; 0.0000 0.0000 0.4310; 0.3333 0.3333 0.5691; 0.3333 0.3333 0.7100", "W": "0.3333 0.3333 0.3604; 0.6667 0.6667 0.6396"}}, "run_times": ["r²SCAN+rVV10 relaxation in VASP, 8 runs (3 to 6 atoms): 55 to 215 s each on 8 vCPUs (AMD EPYC, Intel Xeon).", "r²SCAN+rVV10 relaxation in VASP, 4 runs (6 atoms): 206 to 259 s each on 16 vCPUs (AMD EPYC, Intel Xeon).", "r²SCAN+rVV10 single point and bands in VASP (6 atoms): 104 s on 16 vCPUs (AMD EPYC).", "r²SCAN+rVV10 single points in VASP (6 atoms): 416 s on 8 vCPUs (AMD EPYC).", "rev-vdW-DF2 relaxation in VASP, 10 runs (3 to 6 atoms): 39 to 340 s each on 8 vCPUs (AMD EPYC, Intel Xeon).", "rev-vdW-DF2 single point and bands in VASP (6 atoms): 91 s on 8 vCPUs (AMD EPYC).", "rev-vdW-DF2 single point and bands with spin–orbit coupling in VASP (6 atoms): 242 s on 16 vCPUs (AMD EPYC).", "rev-vdW-DF2 single points in VASP (6 atoms): 212 s on 8 vCPUs (AMD EPYC).", "optB86b-vdW relaxation in VASP, 10 runs (3 to 6 atoms): 21 to 409 s each on 8 vCPUs (AMD EPYC, Intel Xeon).", "optB86b-vdW single point and bands in VASP (6 atoms): 81 s on 8 vCPUs (AMD EPYC).", "optB86b-vdW single points in VASP (6 atoms): 202 s on 8 vCPUs (AMD EPYC).", "LDA relaxation in VASP, 10 runs (3 to 6 atoms): 15 to 197 s each on 8 vCPUs (AMD EPYC, Intel Xeon).", "LDA single point and bands in VASP (6 atoms): 67 s on 8 vCPUs (AMD EPYC).", "LDA single points in VASP (6 atoms): 158 s on 8 vCPUs (AMD EPYC).", "HSE06-D3(BJ) single point in VASP, 3 runs (6 atoms): 480 to 992 s each on 32 vCPUs (AMD EPYC).", "r²SCAN+rVV10 single points with spin in VASP (6 atoms): 395 s on 8 vCPUs (AMD EPYC).", "r²SCAN+rVV10 single points of the layers, together and alone, in VASP (6 atoms): 169 s on 8 vCPUs (AMD EPYC)."]}